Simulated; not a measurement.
{"step": "RuF5* → RuF4* + F*", "covered_by": "F*, 10 in the cell, or 10.3 a nm²", "face": "CsCl-type RuSi(110)", "about": "Part of a network of reactions for the thermal atomic layer deposition of RuSi on itself. The slab was cut from the crystal at rev-vdW-DF2's lattice (a = 2.931 Å), and is 6.3 Å thick, with its lowest 50% of atoms held and Ru and Si outermost. In rev-vdW-DF2 it had the lowest surface energy of 8 endings of 5 low-index faces that aren't polar, each in its smallest cell, at chemical potentials midway between those of the film's equilibria with its two neighbouring solids. In rev-vdW-DF2's tests of this slab with Cl, CO and an adatom, a finer k-mesh than the energies' moved an energy of adsorption by up to 0.03 eV (1.5%), a wider cell (where the site was the same) by 0.02 eV (1.1%), and more held layers by 0.04 eV (2.2%), where the percentages are of those energies' mean size. The film is taken to be this form of the crystal, though it may grow in another, or be amorphous.", "method": "Plane-wave PAW DFT in our DFT code. rev-vdW-DF2 made the structures and vibrations, from starts that learned potentials proposed, and r²SCAN+rVV10, optB88-vdW and RPBE are single points on those structures. optB88-vdW is close kin to rev-vdW-DF2, so their agreement shows little. RPBE has no dispersion, so it binds large fragments too weakly, to the slab and to each other. A star marks what is adsorbed. Energies are electronic, with no zero-point energy unless they say so. PET-MAD ran with D3 dispersion. The slab is Ru32Si32, with its lowest 32 atoms held, in a cell of 0.97 nm² by 22.5 Å, with a dipole correction. Its k-mesh is 2×2 shifted for structures and 3×3 for energies, which are extrapolated from a Gaussian smearing of 0.2 eV. Each energy had a search for lower electronic states. rev-vdW-DF2's also tested for a magnet, and the other methods have spin only where it found one. In a bond or a structure the slab's atoms are marked (s) and the layer's (l), and z is from the slab's highest atom under the layer alone. Atoms count as bonded within 1.22 times the sum of their covalent radii plus 0.1 Å, and hollows of different stacking aren't told apart. Wavenumbers are with the slab held still, so by the reduced mass the stretch of a bond to one of its atoms is too low, by up to about half where that atom is much the lighter. The layer is held still too, so the stretch of a heavy atom's bond to one of its light atoms can be several times too low. The layer's copies are spectators, and whatever the equation names is added to them. Every structure has that same count, which stay whole on the slab but are arranged anew, and its energy is taken against the layer alone, as its own search arranged it, which needn't be the lowest way. What is added can squeeze the spectators into the rest of a small cell, which can cost more than on a wide face at this coverage. Only a metal atom that is added, bare or in a complex, may bond to spectators, and not if one of its ligands is their like. Any other bond to one counts as another species, and so as another step. Whether such a layer would form, or last at a process's temperature, isn't tested here. Each reactant and product is at its lowest found, in a cell of its own with the whole layer. But RuF5* was sought by landing the free molecule, so a lower form may lie behind a barrier. A path may pass through such a form, and the values still count from the given one.", "the_layer_alone_in_rev-vdW-DF2": {"copies_by_their_bonds": {"F to 1 Si": 10}, "it_rebuilds_the_face": "It moves atoms of the slab by up to about 1.8 Å."}, "search": "The learned potential PET-MAD began 18 scans and 40 guesses with the bonds half made, tried tops in 64 further arrangements of the spectators, and refined the lowest. Another search began from a low pose of RuF5* that DFT had relaxed. DFT tried only the lowest few paths, and a lower one may exist. Moves between sites, of the spectators too, are taken to be faster than the step.", "known_errors": ["Against 15 barriers of small molecules on Ru, Rh, Ir and NiAl, derived from measurements (three are those of functionals that match molecular beams, one of them RPBE), the mean absolute error was 0.41 eV (46% of the mean size) in rev-vdW-DF2, 0.50 (55%) in r²SCAN+rVV10, 0.35 (39%) in optB88-vdW and 0.16 (18%) in RPBE. On average rev-vdW-DF2 put the 7 from the gas 0.56 eV (77%) too low, the 5 splittings on the surface 0.29 eV (31%) too low and the 3 recombinations 0.28 eV (22%) too high. In rev-vdW-DF2, 29 differences between them of over 0.2 eV (0.87 on average) were 58% off, and 86% had the right sign. So rev-vdW-DF2 missed our pass mark (0.2 eV and 25%, with differences under 50% off and 85% right in sign). RPBE met it. Trends between faces are barely tested. No measured case had a halogen, a precursor or a large ligand, or was on Mo or a silicide.", "In all 26 whole reactions that were checked against tabulated enthalpies (of metal halides, carbonyls and RuO₄), all four methods put the way from the gaseous precursor to the film too far uphill, by a mean 1.6 to 1.9 eV a molecule (47% to 57% of the mean size). Their spread doesn't show this error, and how it's shared among the steps is unknown.", "That check is of clean faces. Among spectators only two values were checked, water's binding among O on Ru and CO's barrier to burning among O on Rh (with 0.44 of a layer, against the measured 0.5), and the mean absolute error was 0.18 eV (20% of the mean size) in rev-vdW-DF2, 0.33 (37%) in r²SCAN+rVV10, 0.18 (21%) in optB88-vdW and 0.27 (30%) in RPBE. These are too few for a pass.", "A lower arrangement may exist. A fragment that is no step's reactant has seldom had such a start.", "Of 161 random states and tops on covered faces, a search twice as long from another seed found one lower by over 0.1 eV for 29 (18%), by 1.12 eV at most, and only a higher one for 25. It found one for 1 of the 2 that had none.", "In 14 random cases with no spin in the narrower cells, VASP's r²SCAN+rVV10 gave the saddles' heights over their two ends within 0.008 eV of this program's on average (1.0% of their mean size), and 0.04 eV at worst."], "outcome": "In DFT a rough band between a minimum of the reactants and one of the products showed no saddle above both, so the top is the highest minimum on it.", "top_above_the_reactants_eV": {"covered": {"rev-vdW-DF2": 0.36, "r²SCAN+rVV10": 0.36, "optB88-vdW": 0.44, "RPBE": 0.12, "range": "0.32 eV, 100% of their mean size (0.08 eV without RPBE)"}, "clean": {"rev-vdW-DF2": 0.56, "r²SCAN+rVV10": 0.78, "optB88-vdW": 0.89, "RPBE": 0.99}}, "top_above_the_free_molecule_eV": {"covered": {"rev-vdW-DF2": -3.7, "r²SCAN+rVV10": -4.64, "optB88-vdW": -3.77, "RPBE": -1.66, "range": "2.98 eV, 87% of their mean size (0.94 eV without RPBE)", "signs": "agree"}, "clean": {"rev-vdW-DF2": -3.6, "r²SCAN+rVV10": -3.76, "optB88-vdW": -3.78, "RPBE": -2.17}}, "rise_of_the_top_from_the_clean_face_eV": {"r²SCAN+rVV10": -0.88, "optB88-vdW": 0.01, "RPBE": 0.51, "signs": "differ, but only by RPBE's"}, "rates": {"about": "By transition-state theory, at kT/h over the highest in free energy of the top and the two sides, with no tunnelling, diffusion or count of equivalent paths. Where two fragments meet, a constant is per site, and is to be multiplied by both coverages. The adsorbate's atoms vibrate harmonically on a rigid slab, with imaginary modes and those under 50 cm⁻¹ raised to that, which understates the entropy of what is loosely bound. They leave out the layer's own vibrations and the entropy of its arrangements. The products apart have no energy here, so no rise to them is counted.", "°C": [200, 300, 400], "forward": {"rev-vdW-DF2_zero_point_change_to_the_top_eV": -0.02, "rev-vdW-DF2_prefactor_over_the_top_at_300_°C_per_s": "4.3e+13", "log10_rate_constant_per_s": {"rev-vdW-DF2": [9.8, 10.6, 11.1], "r²SCAN+rVV10": [9.9, 10.6, 11.2], "optB88-vdW": [9.0, 9.9, 10.5], "RPBE": [12.4, 12.7, 13.0], "range": [3.4, 2.8, 2.5], "range_without_RPBE": [0.9, 0.7, 0.7]}}, "from_the_gas": {"about": "Of an ideal gas that is trapped at every collision, and then either leaves or takes this step, on 15 sites a nm². It assumes a free way to where the path begins, which may be a ready hole in the layer, so the real chance may be orders of magnitude lower.", "collisions_per_site_and_s_at_10_Pa": [5800.0, 5200.0, 4800.0], "log10_chance_per_collision_if_the_way_in_is_free": {"rev-vdW-DF2": [0.0, 0.0, 0.0], "r²SCAN+rVV10": [0.0, 0.0, 0.0], "optB88-vdW": [0.0, 0.0, 0.0], "RPBE": [0.0, 0.0, 0.0], "range": [0.0, 0.0, 0.0], "range_without_RPBE": [0.0, 0.0, 0.0]}}}, "in_rev-vdW-DF2": {"apart": {"RuF5*": "Ru to 2 Ru and 1 Si; F to 1 Si (×2); F to 1 Ru (×2)", "F*": "F to 1 Si"}, "along_the_path": {"before": {"eV_against_the_top_on_the_structures_mesh": -0.37, "parting_Ru1–F2_Å": 2.16, "bonded": "Ru to 2 Ru and 1 Si; F to 1 Si (×2); F to 1 Ru (×2)"}, "top": {"eV_against_the_top_on_the_structures_mesh": 0.0, "parting_Ru1–F2_Å": 3.63, "bonded": "Ru to 2 Ru and 1 Si; F to 1 Si (×2); F to 1 Ru (×2)"}, "after": {"eV_against_the_top_on_the_structures_mesh": 0.0, "parting_Ru1–F2_Å": 3.63, "bonded": "Ru to 2 Ru and 1 Si; F to 1 Si (×2); F to 1 Ru (×2)"}}, "at_the_top": {"bonds_to_the_slab_Å": {"Ru1–Si(s)": [2.36], "Ru1–Ru(s)": [2.87, 2.88], "F2–Si(s)": [1.58], "F3–Si(s)": [1.68], "F4–Ru(s)": [2.09], "F5–Ru(s)": [2.1]}, "own_bonds_Å": {"Ru1–F3": 2.17, "Ru1–F4": 1.98, "Ru1–F5": 1.96, "Ru1–F6": 1.86}, "bader_charge_e": -2.23, "bader_charges_e": {"Ru1": 0.97, "F2": -0.82, "F3": -0.79, "F4": -0.55, "F5": -0.55, "F6": -0.5}, "work_function_eV": {"the_layer_alone": 6.69, "with_it": 6.92}, "wavenumbers_cm-1": "92 101 114 160 176 199 208 235 243 262 323 328 362 486 499 549 637 703", "to_the_nearest_spectators_Å": ["F3–F(l) 2.41", "F2–F(l) 2.43", "F4–F(l) 2.52"], "structure_Å": "Ru1 0.00 0.00 0.73; F2 3.47 0.22 1.79; F3 0.16 -2.07 1.37; F4 -0.07 1.98 0.69; F5 -1.91 -0.43 0.68; F6 0.96 0.21 2.31; Si(s) 0.96 -0.70 -1.31; Ru(s) -1.88 -0.36 -1.42; Ru(s) -0.05 1.92 -1.40; Si(s) 3.50 0.99 0.41; Si(s) 0.09 -3.23 0.16; F(l) -1.53 -2.96 -0.09; F(l) 4.92 1.81 0.66; F(l) 2.43 2.19 0.49"}}, "doubts": ["The barrier to getting through the layer from the gas has no estimate here, and may be what limits this step.", "Some of these results are doubtful; see the notes after them."], "notes_on_the_results": {"doubts": ["RuF5*, with the layer, moves an atom of the slab by about 1.88 Å, so it doesn't simply lie on the face as that was cut.", "In rev-vdW-DF2 1 of 4 starts of RuF5* didn't stay as they were. The lowest of those moved an atom of the surface by 2.6 Å, 0.92 eV above the given state.", "In rev-vdW-DF2 1 of 5 starts of RuF5* on the clean face didn't stay as they were. The lowest of those became RuF4* + F*, 0.22 eV below the given state, which may be short-lived.", "F*, with the layer, moves an atom of the slab by about 2.17 Å, so it doesn't simply lie on the face as that was cut.", "In rev-vdW-DF2 2 of 5 starts of F* didn't stay as they were. The lowest of those moved an atom of the surface by 2.4 Å, 0.39 eV above the given state.", "The top, with the layer, moves an atom of the slab by about 2.29 Å, so it doesn't simply lie on the face as that was cut.", "The layer itself may not last. In rev-vdW-DF2 a structure of it in which one of the slab's atoms left its site lay 0.87 eV lower, and was set aside.", "Another path has a saddle in rev-vdW-DF2, at +0.42 eV from this top."]}, "run_times": ["a search for a fragment's layers with the learned potential PET-MAD (84 atoms): 1,757 s on 16 vCPUs (AMD EPYC).", "anneals by molecular dynamics, and relaxations with a learned potential, and not DFT (74 atoms): 110 s on one shared H100.", "relaxations with a learned potential, and not DFT (74 atoms): 2 s on one shared H100.", "rev-vdW-DF2 relaxation of a slab in our DFT code, 5 runs (74 atoms): 67 to 103 s each on 16 vCPUs (AMD EPYC, Intel Xeon).", "rev-vdW-DF2 single point on a slab in our DFT code, with a search for lower electronic states, 5 runs (74 to 80 atoms): 16 to 684 s each on 16 vCPUs (AMD EPYC, Intel Xeon).", "a search for a fragment's poses with the learned potential PET-MAD (70 atoms): 726 s on 16 vCPUs (Intel Xeon).", "a search for a step's saddles with the learned potential PET-MAD, 3 runs (70 to 80 atoms): 758 to 1,566 s each on 16 vCPUs (AMD EPYC, Intel Xeon).", "a search for a fragment's poses among spectators with the learned potential PET-MAD (80 atoms): 968 s on 16 vCPUs (AMD EPYC).", "rev-vdW-DF2 search for a saddle and its ends in our DFT code, with the learned potential PET-MAD choosing the steps, 2 runs (80 atoms): 826 to 1,975 s each on 16 vCPUs (AMD EPYC, Intel Xeon).", "r²SCAN+rVV10 single point on a slab in our DFT code, with a search for lower electronic states, 3 runs (74 to 80 atoms): 129 to 408 s each on 16 vCPUs (AMD EPYC, Intel Xeon).", "optB88-vdW single point on a slab in our DFT code, with a search for lower electronic states, 3 runs (74 to 80 atoms): 38 to 156 s each on 16 vCPUs (AMD EPYC, Intel Xeon).", "RPBE single point on a slab in our DFT code, with a search for lower electronic states, 3 runs (74 to 80 atoms): 28 to 42 s each on 16 vCPUs (AMD EPYC, Intel Xeon).", "rev-vdW-DF2 force constants of an adsorbate by finite differences in our DFT code (80 atoms): 1,447 s on 16 vCPUs (Intel Xeon)."]}